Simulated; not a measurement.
{"formula": "PuBrF", "space_group": "P4/nmm", "property": "magnetic ground state among collinear orders", "method": {"name": "r²SCAN+U (U = 1 eV on Pu)", "program": "dft", "known_error": "Our tests don't give its error for the magnetic order of a compound of Np or Pu, and it can choose the wrong order, or give one to a crystal that really has none."}, "notes": ["The moments are spins alone, and a site's is that within a sphere whose radius is about 0.4 of its atom's shortest bond.", "The values with spin–orbit coupling rest on a further run, with no atom moved and the spins started along c. All the others leave it out. A small change in an actinide's spin doesn't show that the coupling matters little.", "The moments on plutonium are the spins alone, without the orbital moment, which opposes the spin and is usually as large or larger. The real moments on plutonium, and their order, may be quite different, and in many such metals they vanish. With five 5f electrons plutonium's real moment is about 1 μB at most, and with six it is zero, so a larger spin here doesn't mean a larger real moment."], "caution": "Some of these results are doubtful; see the notes after them.", "structure": {"origin_choice": 2, "cell": {"a": 4.211, "c": 7.331}, "sites": [["Pu", "2c", 0.25, 0.25, 0.199], ["Br", "2c", 0.25, 0.25, 0.6477], ["F", "2a", 0.75, 0.25, 0]], "relaxed_in": "r²SCAN+U (U = 1 eV on Pu)", "starting_structure": "a calculated one from the Alexandria database"}, "values": {"magnetic_order": "antiferromagnetic", "kind_of_order_is_decided_in_this_method": false, "net_moment_μB_per_formula_unit": 0.0, "site_moments_μB": {"Pu": [5.27, -5.27]}, "with_spin_orbit": {"sizes_of_spin_moments_μB": {"Pu": 5.1}}, "without_it_on_the_same_k_points": {"sizes_of_spin_moments_μB": {"Pu": 5.27}}, "list_of_orders": [{"order": "the ground state's order (spins opposed in all of the Pu–Pu pairs at 4.17 Å, none at 4.21 Å, none at 5.32 Å, none at 5.96 Å and all at 7.33 Å)", "energy_meV_per_magnetic_atom": -1.6}, {"order": "parallel spins", "energy_meV_per_magnetic_atom": 0}, {"order": "spins opposed in all of the Pu–Pu pairs at 4.17 Å, none at 4.21 Å, all at 5.32 Å, none at 5.96 Å and none at 7.33 Å", "energy_meV_per_magnetic_atom": 1.2}, {"order": "spins opposed in none of the Pu–Pu pairs at 4.17 Å, none at 4.21 Å, all at 5.32 Å, none at 5.96 Å and all at 7.33 Å", "energy_meV_per_magnetic_atom": 6.1}]}, "ground_state": {"method": "r²SCAN+U", "program": "dft", "energy_above_hull_meV_per_atom": 0}, "notes_on_the_results": {"notes": ["By their coarse meshes of k-points, the list's energies can be several meV off.", "The lowest calculated mixture of competing phases rests on the fitted energy of Pu, with which that metal's compounds can be off by 1 eV for each of its atoms. Alloys and other metal-rich compounds of Pu are left out in r²SCAN+U, and one of them might lower the mixture.", "The magnetic order is undecided, since the lowest states are too close to rank with confidence. One of them has a net moment of 6.0 μB per formula unit, and the values are for another. Spins are opposed in all of the Pu–Pu pairs at 4.17 Å and in none at 4.21 Å. The spins form (001) layers 2.9 to 4.4 Å apart, two up and two down.", "This is the lowest state found from 13 collinear starts. The list's distances and energies, per Pu, are from rougher runs with fewer k-points, on the structure relaxed from parallel spins. With the full k-points, and relaxed only where that promised a gain, this state lies 1.4 meV per Pu below parallel spins. Relaxing this order promised next to no gain, so its structure is the one to which the parallel start relaxed. The list leaves out further states, from +11.2 up.", "The electrons with a U may settle in several states, and this is the lowest that a search found in this cell.", "The crystal comes out as a metal with its U, which suits insulators: a U favours moments, and an order of charges or orbitals that would open a gap can be missed.", "Spin–orbit coupling takes the ground state's density of states at the Fermi level from 0.15 to 0.00 per eV per atom."]}}